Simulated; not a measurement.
{"formula": "AgAlTe2", "space_group": "I-42d", "property": "relaxed structure and ground state", "method": {"name": "r²SCAN+D3", "program": "dft", "in_general": "The crystal is relaxed with density functional theory in a plane-wave PAW code, using r²SCAN+D3, with spin. That is r²SCAN, a meta-GGA functional, with the D3(BJ) correction for dispersion forces. DFT starts from a learned potential's guess (PET-MAD or PET-OMat) where that lies near the starting structure, and from the starting structure too where the guess goes far. A few collinear magnetic orders are tried wherever a moment survives, and the relaxation keeps the starting symmetry unless such an order lowers it. All this is at 0 K, for perfectly ordered crystals, without zero-point energy, spin–orbit coupling or a Hubbard U. D3 adds an attraction between pairs of atoms, whose strength goes by their elements and their numbers of neighbours. It is used with Becke–Johnson damping and without its three-body term. D4 has one, but its pair terms differ too, since they depend on charges and have other fitted numbers. In the binding between layers, chains or molecules, that difference outweighed the triples in about half of 38 crystals that we compared. For some elements the pairs' strength can change abruptly with the number of neighbours, which put steps of up to 75 meV per atom in the energies of their measured crystals as we scaled the cells. Such steps turned up with Cr, Mn, Fe, Co, Ni, Ge, Mo, Tc, Ru, Pd, In, Sn, W, Re, Tl and Pb, though seldom with some of them.", "caveats": ["Spin–orbit coupling, which is left out, may narrow this gap. In our tests on 257 tellurides, pooled over methods from PBE and r²SCAN to hybrids and G₀W₀, it took 0.2 eV off the gap in the median, and up to 0.6."]}, "structure": {"cell": {"a": 6.34, "c": 12.01}, "sites": [["Ag", "4a", 0, 0, 0], ["Al", "4b", 0, 0, 0.5], ["Te", "8d", 0.2713, 0.25, 0.125]], "relaxed_in": "r²SCAN+D3", "starting_structure": "a measured one from the Crystallography Open Database", "before_relaxation": {"space_group": "I-42d", "cell": {"a": 6.296, "c": 11.83}, "sites": [["Ag", "4a", 0, 0, 0], ["Al", "4b", 0, 0, 0.5], ["Te", "8d", 0.26, 0.25, 0.125]]}}, "values": {"volume_Å3_per_atom": 30.17, "density_g_per_cm3": 5.37, "formation_energy_eV_per_atom": -0.398, "band_gap_eV": 1.77, "least_direct_gap_eV": 1.77, "magnetic_order": "none"}, "measured": ["Measured at an unlisted temperature: a = 6.296 Å and c = 11.830 Å (Hahn et al., Zeitschrift für anorganische und allgemeine Chemie, 1953; COD 1509169). The relaxed volume is 3.0% larger. In the measured cell, the relaxed fractional coordinates put every atom within 0.08 Å of its measured place."], "notes_on_the_results": {"notes": ["Relaxed AgAlTe₂: space group I-42d, 8 atoms in the primitive cell, 30.17 Å³ per atom, 5.37 g/cm³", "Neighbours: Ag has 4 Te at 2.78 Å [AgTe₄ tetrahedron, angles 107 to 115°]. Al has 4 Te at 2.62 Å [AlTe₄ tetrahedron]. Te has 2 Al at 2.62 Å and 2 Ag at 2.78 Å.", "Formation energy: −0.398 eV per atom, from fcc Ag (space group Fm-3m), fcc Al (space group Fm-3m) and trigonal Te (space group P3_121).", "Magnetism: no moments survive from a start with parallel spins.", "Band gap (r²SCAN+D3): 1.77 eV, direct, at Γ. Spin–orbit coupling, which is left out, may narrow this gap. In our tests on 257 tellurides, pooled over methods from PBE and r²SCAN to hybrids and G₀W₀, it took 0.2 eV off the gap in the median, and up to 0.6."]}, "run_times": {"this_calculation": ["r²SCAN+D3 single point, 2 runs (8 atoms): 9 s (36 k-points, spin-polarised) and 9 s (147 k-points) on 4 vCPUs.", "r²SCAN+D3 relaxation (8 atoms, 36 k-points, 6 steps): 9 s on 4 vCPUs (AMD EPYC).", "r²SCAN+D3 single point with band energies, 2 runs (8 atoms, 36 k-points): 5 s (bands at 3 k-points) and 12 s (bands at 49 k-points) on 4 vCPUs (AMD EPYC).", "s-dftd3, D3 dispersion energies at several volumes (8 atoms): 1 s on 4 vCPUs (AMD EPYC).", "Together these used 3.0 vCPU-minutes."]}}